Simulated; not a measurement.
{"formula": "CsWOBr4", "space_group": "C2", "property": "altermagnetism and spin splitting", "method": {"name": "r²SCAN+U+rVV10 (U = 3 eV on W)", "program": "dft", "known_error": "Its classing of a given order agreed with a second analysis for all 137 antiferromagnets in our tests, so it is as sure as the calculated order and structure."}, "notes": ["These values belong to the calculated collinear order, which may well not be the real one, and another order would have others.", "The values leave out spin–orbit coupling.", "The remaining notes are on the crystal's structure and ground state.", "The magnetic orders were compared without spin–orbit coupling, which is strong on W, and can change which is lowest.", "r²SCAN+U+rVV10 can choose the wrong magnetic order, or give one to a crystal that really has none.", "A U can give moments to a compound with one d electron that really has none, as it does the metal SrVO₃, and VO₂, whose ions really pair."], "caution": "The crystal's structure or ground state is in some doubt; see the notes after the results.", "structure": {"cell": {"a": 13.082, "b": 3.942, "c": 8.457, "beta": 110.6}, "sites": [["Cs", "2a", 0, 0, 0], ["W", "2b", 0, 0.5757, 0.5], ["O", "2b", 0, 0.0185, 0.5], ["Br", "4c", 0.1386, 0.496, 0.3592], ["Br", "4c", 0.1522, 0.5035, 0.7858]], "relaxed_in": "r²SCAN+U+rVV10 (U = 3 eV on W)", "starting_structure": "a calculated one, made by putting other elements into a structure from the Materials Project or the Crystallography Open Database and relaxing it with the learned potential PET-OMat"}, "values": {"is_altermagnet": false, "largest_spin_moment_within_a_sphere_μB": 0.35}, "ground_state": {"method": "r²SCAN+U+rVV10", "program": "dft", "energy_above_hull_meV_per_atom": 34, "magnetic_order": "antiferromagnetic", "kind_of_order_is_decided_in_this_method": false}, "notes_on_the_results": {"notes": ["In the calculated order, spins are parallel out to 7.88 Å, and opposed in all of the W–W pairs at 8.46 Å and in none at 8.82 Å. The real crystal's pattern can be another.", "It isn't an altermagnet, since a translation takes one spin's atoms to the other's, which makes the two spins' bands the same at every k-point. None of the orders that were searched is one.", "The remaining notes are on the crystal's structure and ground state.", "The crystal's strongest bonds, judged by their lengths, formed layers before its relaxation, and now form a three-dimensional network.", "The magnetic order is undecided, since the lowest states are too close to rank with confidence.", "The gap depends on the order: in r²SCAN+U+rVV10 and on the same k-points, another state, with a net moment of 1.0 μB per formula unit, has a gap that is 0.16 eV narrower.", "The gap in r²SCAN+U+rVV10 may be too narrow, but a U on Mo or W can also open a gap in a crystal that is really a metal."]}}